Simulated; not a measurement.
{"formula": "Rb2NaPbCl5", "space_group": "Cmc2_1", "property": "orbital make-up of the electronic states", "method": {"name": "r²SCAN+rVV10, with Löwdin's projections of the states", "program": "our DFT code", "known_error": "In our tests on 61 crystals, our DFT code and VASP agreed within 0.05 eV on a centre and 1 point on a share nine times in ten, but another choice of orbitals often changes a share by 10 to 60% of itself, and typically moves a centre by 0.1 eV, or by 0.3 for an early metal's d and 0.7 for a metal's p."}, "notes": ["Our DFT code projects the states on free atoms' orbitals, made orthogonal by Löwdin's method, and our own script averages over energy, so counts and shares are approximate.", "A shell's centre is the mean energy of the middle 80% of its filled states, over all its element's atoms, and its marks are the means around their 10% and 90% points. Its count includes its share of the bonds, so a formally empty shell has one too.", "Energies are from the valence-band top, and states are counted down to −17 eV. A shell may have gaps between its marks, so its centre is a mean and needn't be a level. Weight in a distant band can pull a mark far out, and the centre too.", "The shares of the highest filled and the lowest empty state are means over any states that are degenerate with them. Those within 0.3 eV can differ, since a flatter band nearby can outweigh that state.", "The rest of the states lies in shells that aren't named, such as most elements' outer s, or in no orbital, as between the atoms. Most metals' empty p shells aren't projected on, so their neighbours' counts and shares take in part of that weight.", "These states are calculated without spin–orbit coupling, which would split Pb 6p and Rb 4p.", "The remaining notes are on the crystal's structure and ground state.", "Without spin–orbit coupling, the gap in r²SCAN+rVV10 of a halide of Tl or Pb is typically about 10% too narrow.", "With spin–orbit coupling a gap in r²SCAN+rVV10 is usually too narrow, so it needn't be nearer the real one than the gap without."], "caution": "The crystal's structure or ground state is in some doubt; see the notes after the results.", "values": {"filled_shells": {"Rb 4p": {"electrons_per_atom": 6.0, "centre_eV": -8.72, "lower_mark_eV": -8.8, "upper_mark_eV": -8.6}, "Pb 6s": {"electrons_per_atom": 2.0, "centre_eV": -5.79, "lower_mark_eV": -7.3, "upper_mark_eV": -0.2}, "Pb 6p": {"electrons_per_atom": 1.3, "centre_eV": null, "lower_mark_eV": null, "upper_mark_eV": -2.0}, "Cl 3p": {"electrons_per_atom": 5.7, "centre_eV": -1.31, "lower_mark_eV": -2.4, "upper_mark_eV": -0.4}}, "shares_within_0.3_eV_of_the_valence_band_top_percent": {"Cl 3p": 82, "Pb 6s": 17, "the rest": 1}, "shares_within_0.3_eV_of_the_conduction_band_bottom_percent": {"Pb 6p": 77, "Cl 3p": 8, "the rest": 14}, "shares_of_the_highest_filled_state_percent": {"Cl 3p": 79, "Pb 6s": 20, "the rest": 1}, "shares_of_the_lowest_empty_state_percent": {"Pb 6p": 79, "Cl 3p": 6, "the rest": 15}}, "structure": {"cell": {"a": 4.419, "b": 18.653, "c": 13.033}, "sites": [["Rb", "4a", 0, 0.1067, 0], ["Rb", "4a", 0, 0.128, 0.3945], ["Na", "4a", 0, 0.4824, 0.224], ["Pb", "4a", 0, 0.2141, 0.6862], ["Cl", "4a", 0, 0.0665, 0.6432], ["Cl", "4a", 0, 0.2806, 0.0398], ["Cl", "4a", 0, 0.3076, 0.3304], ["Cl", "4a", 0, 0.3709, 0.6925], ["Cl", "4a", 0, 0.4962, 0.9217]], "relaxed_in": "r²SCAN+rVV10", "starting_structure": "a calculated one from the Alexandria database"}, "ground_state": {"method": "r²SCAN+rVV10", "program": "our DFT code", "energy_above_hull_meV_per_atom": 37, "magnetic_order": "none"}, "notes_on_the_results": {"notes": ["Part of Pb 6p lies far down, among the s bands, which pull its lower mark down to −13.8 eV, and can pull its centre too, which comes out at −4.01 eV, so neither is given as a value.", "The highest energy at which Rb 4p holds most of the states is −8.59 eV, and the next band begins 1.75 eV above that.", "The remaining notes are on the crystal's structure and ground state.", "The crystal's relaxation moved far from the starting structure.", "Started from a learned potential's guess instead, DFT relaxes the crystal into another form, with space group Cmcm and 29.09 Å³ per atom, which is 5 meV per atom lower, and which the energy above the hull doesn't count."]}, "run_times": {"this_property": ["Our DFT code, r²SCAN+rVV10 single point with density of states (18 atoms, 108 k-points, 845-point k-mesh for the density of states): 2.7 min on 16 vCPUs (Intel Xeon)."]}}